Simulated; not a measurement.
{"formula": "KAcSnO4", "space_group": "I4mm", "property": "spin–orbit splittings at the band edges", "method": {"name": "r²SCAN with spin–orbit coupling", "program": "dft", "known_error": "In our tests on 11 semiconductors with no atom heavier than tellurium, r²SCAN's split-off energies were typically 5% under the measured ones (in Carrier and Wei, arXiv:cond-mat/0403409), while its gaps are usually too narrow, and its spin splittings have had only one test against measurement (Sakano et al., arXiv:1205.3005)."}, "notes": ["The bands, and so the gap, were made self-consistent with spin–orbit coupling, with no atom moved.", "Coordinates of k are in the reciprocal axes of the conventional cell.", "The remaining notes are on the crystal's structure and ground state.", "The gap in r²SCAN is typically 20 to 30% too narrow, by our tests."], "structure": {"cell": {"a": 4.083, "c": 12.929}, "sites": [["K", "2a", 0, 0, 0], ["Ac", "2a", 0, 0, 0.2944], ["Sn", "2a", 0, 0, 0.6368], ["O", "2a", 0, 0, 0.481], ["O", "2a", 0, 0, 0.8015], ["O", "4b", 0, 0.5, 0.1583]], "relaxed_in": "r²SCAN", "starting_structure": "a calculated one from the Alexandria database"}, "values": {"r²SCAN_gap_without_the_coupling_eV": 3.64, "r²SCAN_gap_with_the_coupling_eV": 3.56, "valence_top_at": "near k = (0.34, 0, 0.01)", "conduction_bottom_at": "Γ", "valence_spin_splitting_meV": 150, "conduction_spin_splitting_meV": 2, "conduction_spin_splitting_coefficient_α_eV_Å": 0.14}, "ground_state": {"method": "r²SCAN", "program": "dft", "energy_above_hull_meV_per_atom": 1, "magnetic_order": "none"}, "notes_on_the_results": {"notes": ["Without the coupling, neither edge is a threefold level that lies clear of the other bands, so no split-off energy is given.", "Spins at the valence edge: the band's two branches lie 154 meV apart. The edge is a valley away from the k-points at which time reversal makes them meet, so it has no linear coefficient. Of such points the band comes nearest to the edge at the zone-boundary point k = (0.5, 0.5, 0), 81 meV lower, near which its branches part by 2αk, with α of 0.36 eV Å along [1 1 0] and next to nothing across it.", "Spins at the conduction edge: the band's two branches lie 1.6 meV apart. The edge lies 0.006 Å⁻¹ from Γ, where time reversal makes them meet, and under 1 meV lower than the band there. Near Γ they part by 2αk, with a linear coefficient α of 0.14 eV Å across [0 0 1] and next to nothing along it. The spins circle round the point at right angles to k, in Rashba's pattern. Their component along any one axis makes up at most 50% of their squared length, with each direction of k weighted by its splitting squared. Rashba's pattern makes up 100% of the spins' squared length, with the same weights."]}, "run_times": {"this_property": ["r²SCAN+SOC single point with band energies (7 atoms, 100 k-points, with a search for the band edges over many further k-points): 51 s on 16 vCPUs (Intel Xeon)."]}}